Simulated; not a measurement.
{"property": "binding energies and charge levels of a defect pair", "host": "monoclinic HfO₂", "formula": "HfO2", "space_group": "P2_1/c", "defect": "La on a site of Hf next to La on a site of Hf", "symbol": "La_Hf–La_Hf", "method": "The defects' values and the gaps are calculated by DFT, and not measured. The main ones are the hybrid HSE06's, with PBE0's and r²SCAN's beside them where those were obtained. The program is the DFT code, a plane-wave PAW code, at 420 eV, with one mean-value k-point in each supercell. In every functional the cell is held at r²SCAN's lattice, and the host's sites and the distances between them are r²SCAN's. At each charge r²SCAN relaxed many starts in the small cell (sites, bonds made or broken, spins and random moves), and the best of those in the main cell. HSE06 then relaxed the best few at the charges that might be stable, with further starts where a carrier might settle on one atom. PBE0, whose gap is wider, relaxed HSE06's lowest states again. Charged cells have Kumagai and Oba's correction (Phys. Rev. B 89, 195205), by our own code, with the static permittivity. Band edges are the perfect crystal's in the same functional, a hybrid's from a coarse mesh plus r²SCAN's change to a fine one, and they aren't shifted to the measured gap. As a check of the size, r²SCAN's lowest structures were relaxed again in the large cell. There is no spin–orbit coupling, dispersion term or vibrational energy. Each run's spin is collinear and fixed. Open shells with no net spin were tried only on dangling bonds in a covalent crystal, or where some moments had turned over by themselves. Holes on separate anions were mostly tried only with parallel spins, so their net spin is undecided.", "known_error": "Against 60 measured levels of pairs, most of them in Si and none a deep one in an oxide, this method's HSE06 missed by 0.09 eV on average and by at most 0.42, so close levels or spins may be in the wrong order, and 14 of the 60 came out metastable or at or beyond a band's edge. Against 18 measured binding energies HSE06 missed by 0.21 eV on average and by at most 0.74, nearly always binding too strongly. Other functionals' values weren't checked against measurements. Levels in wide-gap oxides and nitrides are probably less sure, since they move with the share of exact exchange. The large cell moved about 95% of r²SCAN's levels and bindings by 0.09 eV or less, though it tends to move a layered host's further. Searching 61 defects again, with three times the random moves, found a lower state in HSE06 for 5 of them, by 0.2 to 0.5 eV, and at 7 of 183 stable charges.", "definitions": "The two parts are nearest neighbours of their kinds of site, and an interstitial lies beside its partner or on an atom beside it. A binding energy is the separate parts' energy less the pair's, so it's positive where they attract. At a fixed charge the parts share it in the cheapest way that their counted states allow, which may leave a hole (h⁺) or an electron (e⁻) to the crystal. At a given Fermi level each has its own stable charge, and electrons come and go at that level. A neutral defect is the lowest of its neutral state and its charged ones with their carriers given to the crystal, at the band's edge or self-trapped. Each charge has the lowest sites, shape and spin that were found for it, so a level may join states on unlike sites. Levels are thermodynamic. Stable charges, structures and unlabelled values are HSE06's. A level at or just beyond an edge is of a localised state, and may lie inside the real gap, above all where HSE06's is too narrow. Another functional's values are for the same charges, from its own valence band, and may lie outside its own gap. They're left out where no such state was obtained in it, or its lowest isn't counted. A state isn't counted if a carrier has over 30% of its weight spread on the far half of the atoms, so shallow, hydrogen-like levels are missing, and such a donor or acceptor shows as charged across the gap. Nor is one in which the host breaks down at an extreme charge, by joining its anions with more holes than the parts bring or by further atoms leaving their sites, though most that have a milder charge's shape do count, as do most pairs with v_O at +2. Such states weren't searched in full. A state's energy is its cell's less the perfect cell's, with its electrons exchanged at the valence band's top and no reservoir for its atoms. Its nearest atoms are in Å from its middle. An atom's moment is the spin in its share of the cell, which can be a neighbour's dangling bond's. A small v is a vacancy.", "notes_with_values_in_HSE06_unless_they_name_another_method": ["Some of these results are doubtful; see the notes after them."], "band_gap_eV": {"HSE06": 5.69, "PBE0": 6.45, "r2SCAN": 4.59}, "binding_energies": {"at_fixed_charge": [{"reaction": "La_Hf(0) + La_Hf(+1) → La_Hf–La_Hf(+1)", "doubt": "Undecided, since in HSE06 it would move by -0.5 eV with the rearranged states that aren't counted.", "binding_eV": {"HSE06": 0.88}}, {"reaction": "La_Hf(0) + La_Hf(0) → La_Hf–La_Hf(0)", "binding_eV": {"HSE06": 0.83, "PBE0": 0.84, "r2SCAN": 0.5, "r2SCAN_in_the_large_cell": 0.54}}, {"reaction": "La_Hf(-1) + La_Hf(-1) → La_Hf–La_Hf(-2)", "binding_eV": {"HSE06": -0.07, "PBE0": -0.07, "r2SCAN": -0.05, "r2SCAN_in_the_large_cell": -0.03}}], "by_fermi_level_in_HSE06": [{"fermi_level": "the host's own trapped hole's", "reaction": "La_Hf(+2) + La_Hf(+2) + 3 e⁻ → La_Hf–La_Hf(+1)", "doubt": "Undecided, since in HSE06 it would move by -1.1 eV with the rearranged states that aren't counted.", "binding_eV": {"HSE06": 0.44}}, {"fermi_level": "mid-gap", "reaction": "La_Hf(-1) + La_Hf(-1) → La_Hf–La_Hf(-2)", "binding_eV": {"HSE06": -0.07}}, {"fermi_level": "the conduction band's bottom", "reaction": "La_Hf(-1) + La_Hf(-1) → La_Hf–La_Hf(-2)", "binding_eV": {"HSE06": -0.07}}], "between_neutral_defects_in_HSE06": {"binding_eV": {"HSE06": 0.83}, "with_their_carriers_in_the_crystal": []}, "further_apart_in_r2SCAN": {"charge": -2, "about": "Some pairings beyond nearest neighbours, on the nearest pair's kinds of site, each relaxed once at its spin, with no search. A negative energy means that it's bound more strongly.", "pairings": [{"sites_apart_Å": 4.54, "energy_above_the_nearest_pair_eV": {"r2SCAN": 0.03}}]}}, "stable_charges_in_HSE06": [1, 0, -2], "charge_transition_levels": [{"transition": "(+1/0)", "above_valence_band_eV": {"HSE06": 0.4, "r2SCAN": -0.42}, "below_conduction_band_in_HSE06_eV": 5.29}, {"transition": "(0/-2)", "above_valence_band_eV": {"HSE06": 1.19, "PBE0": 1.57, "r2SCAN": 0.43, "r2SCAN_in_the_large_cell": 0.46}, "below_conduction_band_in_HSE06_eV": 4.5}], "levels_of_metastable_charges_between": [{"transition": "(0/-1)", "above_valence_band_eV": {"HSE06": 1.42, "r2SCAN": 0.51}, "below_conduction_band_in_HSE06_eV": 4.27}, {"transition": "(-1/-2)", "above_valence_band_eV": {"HSE06": 0.96, "r2SCAN": 0.34}, "below_conduction_band_in_HSE06_eV": 4.73}], "parts_alone": {"La_Hf": {"stable_charges_in_HSE06": [2, 1, 0, -1], "charge_transition_levels": [{"transition": "(+2/+1)", "above_valence_band_eV": {"HSE06": 0.21, "PBE0": 0.59}, "below_conduction_band_in_HSE06_eV": 5.48}, {"transition": "(+1/0)", "above_valence_band_eV": {"HSE06": 0.35, "PBE0": 0.73}, "below_conduction_band_in_HSE06_eV": 5.34}, {"transition": "(0/-1)", "above_valence_band_eV": {"HSE06": 0.74, "PBE0": 1.12, "r2SCAN": 0.15, "r2SCAN_in_the_large_cell": 0.17}, "below_conduction_band_in_HSE06_eV": 4.95}]}}, "states": [{"method": "HSE06", "charge": 1, "stable_for_fermi_levels_eV": [0.0, 0.4], "net_spin_μB": 1, "structure": "One O lies between the sites, with 1 O at 1.44 Å, 2 Hf at 2.21 to 2.66 Å and 2 La at 2.42 to 2.54 Å. One La lies on a 7-fold site of Hf, with 8 O at 2.27 to 3.20 Å. One La lies on a 7-fold site of Hf, with 7 O at 2.24 to 2.54 Å. A 3-fold site of O is empty, 1.18 Å from the O, 1.93 Å from the La and 2.04 Å from the La. Its largest moments, in μB, are 0.58 on O and 0.36 on O.", "energy_eV": {"HSE06": 18941.867}, "of_which_Kumagai_Oba_correction_eV": 0.074, "nearest_atoms": ["O 0.70 0.81 0.18", "La -1.71 0.90 -0.08", "La 1.09 -1.64 -0.35", "O 1.44 1.91 0.74", "Hf 0.72 0.59 2.38", "O -0.93 -2.52 -0.72", "O 1.87 -3.18 1.11", "O -0.69 2.81 -0.76", "O -2.64 -0.59 -1.59", "O 2.27 -3.19 -1.68", "O -1.02 1.60 2.10", "O 2.74 -0.41 -1.57", "O -3.43 2.16 1.03", "O -3.00 -0.67 1.20", "O 2.34 -0.50 1.37", "O -3.01 2.10 -1.74", "O 0.07 -0.56 -2.31", "O -0.45 -1.01 2.69", "Hf 3.35 0.98 -0.07", "O 2.20 2.11 -1.69", "O -0.22 1.53 -3.23"], "next_state_found": {"method": "HSE06", "higher_by_eV": {"HSE06": 0.33}, "net_spin_μB": 1, "structure": "One La lies on a 7-fold site of Hf, with 7 O at 2.24 to 2.44 Å. One La lies on a 7-fold site of Hf, with 7 O at 2.23 to 2.75 Å. Those two atoms are 3.63 Å apart. Of the host's other atoms, these have drawn together: O–O from 2.53 to 1.47 Å. Its largest moments, in μB, are 0.47 on O and 0.46 on O."}}, {"method": "HSE06", "charge": 0, "stable_for_fermi_levels_eV": [0.4, 1.19], "net_spin_μB": 0, "structure": "One O lies between the sites, with 1 O at 1.44 Å, 2 Hf at 2.22 to 2.66 Å and 2 La at 2.42 to 2.53 Å. One La lies on a 7-fold site of Hf, with 7 O at 2.26 to 2.42 Å. One La lies on a 7-fold site of Hf, with 7 O at 2.24 to 2.53 Å. A 3-fold site of O is empty, 1.17 Å from the O, 1.94 Å from the La and 2.04 Å from the La.", "energy_eV": {"HSE06": 18942.266}, "of_which_Kumagai_Oba_correction_eV": 0, "nearest_atoms": ["O 0.70 0.80 0.18", "La -1.71 0.91 -0.07", "La 1.09 -1.64 -0.36", "O 1.43 1.90 0.74", "Hf 0.73 0.58 2.38", "O -0.96 -2.50 -0.66", "O -0.68 2.80 -0.77", "O 1.89 -3.19 1.12", "O -2.61 -0.58 -1.59", "O 0.21 -0.81 -2.39", "O 2.28 -3.20 -1.68", "O -3.42 2.17 1.03", "O -1.01 1.61 2.11", "O -2.99 -0.67 1.20", "O 2.78 -0.40 -1.55", "O 2.35 -0.49 1.38", "O -3.00 2.10 -1.75", "O -0.45 -1.01 2.70", "Hf 3.34 0.97 -0.08", "O 2.18 2.10 -1.69"], "next_state_found": {"method": "HSE06", "higher_by_eV": {"HSE06": 0.16}, "net_spin_μB": 0, "structure": "One O lies between the sites, with 1 O at 1.44 Å, 2 La at 2.34 to 2.51 Å and 1 Hf at 2.40 Å. One La lies on a 7-fold site of Hf, with 7 O at 2.28 to 2.39 Å. One La lies on a 7-fold site of Hf, with 7 O at 2.23 to 2.51 Å. A 3-fold site of O is empty, 1.06 Å from the O, 2.07 Å from the La and 2.03 Å from the La."}}, {"method": "HSE06", "charge": -1, "stable_for_fermi_levels_eV": null, "net_spin_μB": 1, "structure": "One La lies on a 7-fold site of Hf, with 7 O at 2.20 to 2.54 Å. One La lies on a 7-fold site of Hf, with 7 O at 2.24 to 2.44 Å. Those two atoms are 3.53 Å apart. Its largest moments, in μB, are 0.81 on O.", "energy_eV": {"HSE06": 18943.681}, "of_which_Kumagai_Oba_correction_eV": 0.105}, {"method": "HSE06", "charge": -2, "stable_for_fermi_levels_eV": [1.19, 5.69], "net_spin_μB": 0, "structure": "One La lies on a 7-fold site of Hf, with 7 O at 2.21 to 2.44 Å. One La lies on a 7-fold site of Hf, with 7 O at 2.25 to 2.44 Å. Those two atoms are 3.50 Å apart.", "energy_eV": {"HSE06": 18944.638}, "of_which_Kumagai_Oba_correction_eV": 0.387, "nearest_atoms": ["La 1.15 -1.31 0.18", "La -1.15 1.31 -0.18", "O 3.10 -2.27 0.55", "O -3.13 0.32 -0.55", "O -2.35 3.09 0.54", "O 2.23 0.55 -0.54", "O -0.47 -0.15 1.49", "O 0.27 -2.84 -1.34", "O -1.97 2.09 -2.29", "O 0.00 -0.21 -1.65", "O 1.96 -0.48 2.30", "O 0.52 2.64 -1.33", "O -0.17 -2.90 1.47", "O 0.07 2.54 1.53"], "next_state_found": {"method": "HSE06", "higher_by_eV": {"HSE06": 0.14}, "net_spin_μB": 0, "structure": "One La lies on a 7-fold site of Hf, with 7 O at 2.24 to 2.44 Å. One La lies on a 7-fold site of Hf, with 7 O at 2.24 to 2.44 Å. Those two atoms are 3.59 Å apart."}}, {"method": "HSE06", "charge": -3, "stable_for_fermi_levels_eV": null, "net_spin_μB": 1, "structure": "One La lies on a 7-fold site of Hf, with 8 O at 2.23 to 3.27 Å. One La lies on a 7-fold site of Hf, with 8 O at 2.23 to 2.67 Å. Those two atoms are 3.83 Å apart. Its largest moments, in μB, are 0.25 on Hf.", "energy_eV": {"HSE06": 18950.656}, "of_which_Kumagai_Oba_correction_eV": 0.723}], "search": {"charges_tried": [-4, -3, -2, -1, 0, 1, 2], "r2SCAN_relaxations_in_the_small_cell": 399, "r2SCAN_relaxations_in_the_main_cell": 51, "HSE06_relaxations": 52}, "host_crystal": {"lattice": "relaxed in r²SCAN", "primitive_cell_Å": ["5.1140 0.0000 -0.0063", "0.0000 5.1815 0.0000", "-0.8642 0.0000 5.2243"], "atoms_Å": ["Hf 0.8923 0.2168 1.5230", "Hf 3.3574 4.9648 3.6950", "Hf 3.7896 2.8075 1.0828", "Hf 0.4602 2.3740 4.1351", "O -0.1845 3.8465 2.7241", "O 4.4343 1.3350 2.4938", "O 4.0022 1.2557 5.1060", "O 0.2476 3.9258 0.1120", "O 1.6318 0.8613 3.4243", "O 2.6180 4.3202 1.7937", "O 2.1859 3.4521 4.4058", "O 2.0639 1.7294 0.8121"], "static_permittivity_in_r2SCAN_xx_yy_zz": [19.8, 18.3, 15.0], "supercells": {"small": {"atoms": 96, "nearest_image_Å": 10.6}, "main": {"atoms": 144, "nearest_image_Å": 12.4, "matrix": [[-1, 2, -1], [1, 2, 1], [2, -1, -1]], "k_point": [0.23, -0.23, -0.208]}, "large": {"atoms": 288, "nearest_image_Å": 15.9}}}, "notes_on_the_results": {"notes_with_values_in_HSE06_unless_they_name_another_method": ["La_Hf–La_Hf(+1) has more of the host's atoms off their sites than at -2, so its further carriers may be held by the rearranged host as much as by the defect.", "La_Hf–La_Hf(+1) wasn't searched in full, and its shape wasn't carried to further charges.", "La_Hf–La_Hf(0) has more of the host's atoms off their sites than at -2, so its further carriers may be held by the rearranged host as much as by the defect.", "La_Hf(+1) has a state in which atoms of the host have joined or left their sites to take the further holes, which isn't counted. It would lie under the less positive charges for a Fermi level below 0.79 eV. The state that is given lies 0.49 eV above it.", "La_Hf(+2) has a state in which atoms of the host have joined or left their sites to take the further holes, which isn't counted. It would lie under the less positive charges for a Fermi level below 0.55 eV. The state that is given lies 0.54 eV above it.", "In HSE06 the host traps a hole by itself, 0.10 eV from the band's edge, so a further one that a defect holds no more than 0.05 eV deeper isn't counted."]}, "run_times": ["search of many r²SCAN relaxations, four at a time, in the small cell, 8 runs (96 atoms): 1,118 to 4,501 s each on 16 vCPUs (AMD EPYC).", "r²SCAN relaxation, in the main cell, 53 runs: 72 to 807 s each on 8 vCPUs (AMD EPYC, Intel Xeon).", "HSE06 band edges, in the primitive cell (12 atoms): 17 s on 32 vCPUs (AMD EPYC).", "r²SCAN band edges, in the primitive cell, 2 runs (12 atoms): 8 to 42 s each on 32 vCPUs (AMD EPYC).", "HSE06 relaxation, in the main cell, 53 runs: 7 to 45 s each on one H100.", "r²SCAN relaxation, in the large cell: 94 s on 32 vCPUs (AMD EPYC).", "r²SCAN relaxation, in the large cell, 3 runs: 7 to 18 s each on one H100.", "PBE0 relaxation, in the main cell, 4 runs: 6 to 13 s each on one H100.", "PBE0 band edges, in the primitive cell (12 atoms): 15 s on 32 vCPUs (AMD EPYC)."]}